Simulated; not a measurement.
{"formula": "Nb5GaSi2", "space_group": "I4/mcm", "property": "relaxed structure and formation energy", "method": {"name": "r²SCAN", "program": "dft", "known_error": "On alloys and other crystals with few anions or none in our tests, it missed measured formation enthalpies by 0.05 eV per atom and volumes by 1.5% on average. Its competing phases and elements may have used any of our builds. Put on one zero, their energies agreed within 0.13 meV per atom in nine of ten, but about one magnetic run in fifty ended in another state."}, "notes": ["A learned potential took the relaxation's first steps, and DFT finished it. No distortion of lower symmetry was looked for, except any that an order of spins or orbitals brings, so the crystal may be unstable against one.", "The hull is built from a list of measured and predicted phases of these elements, in the same method. Most of those were relaxed by a learned potential and then loosely by DFT, which in a few left the potential's cell as it was.", "In our tests the cohesive energies of 22 transition metals missed by 0.4 eV per atom on average, and a compound carries its elements' errors in proportion.", "The states at the Fermi level are averaged over about 0.1 eV.", "A label such as Nb1 counts that element's sites, in the structure's order.", "The formation energy is relative to bcc Nb, α-Ga and diamond Si."], "caution": "Some of these results are doubtful; see the notes after them.", "structure": {"cell": {"a": 6.638, "c": 11.908}, "sites": [["Nb", "4c", 0, 0, 0], ["Nb", "16l", 0.1657, 0.6657, 0.1478], ["Ga", "4a", 0, 0, 0.25], ["Si", "8h", 0.3712, 0.8712, 0]], "relaxed_in": "r²SCAN", "before_relaxation": {"source": "a calculated one from the Alexandria database", "space_group": "I4/mcm", "cell": {"a": 6.672, "c": 11.959}, "sites": [["Nb", "4c", 0, 0, 0], ["Nb", "16l", 0.1651, 0.6651, 0.148], ["Ga", "4a", 0, 0, 0.25], ["Si", "8h", 0.3706, 0.8706, 0]]}}, "values": {"formation_energy_eV_per_atom": -0.658, "energy_above_hull_meV_per_atom": 0, "cohesive_energy_eV_per_atom": 6.2, "band_gap_eV": 0.0, "states_at_fermi_level_per_eV_per_atom": 0.28, "unenhanced_sommerfeld_coefficient_mJ_per_K2_per_mol_of_atoms": 0.65, "density_g_per_cm3": 7.47, "volume_Å3_per_atom": 16.4, "magnetic_order": "none", "dimensions_of_bonding": 3, "is_polar": false, "nearest_neighbours_Å": {"Si–Si": 2.42, "Nb–Si": 2.61, "Nb–Ga": 2.76}, "neighbours": {"Nb1": "4 Si at 2.61 Å, 2 Ga at 2.98 Å and 8 Nb at 3.04 Å", "Nb2": "3 Si (1 at 2.61 and 2 at 2.64 Å), 2 Ga at 2.76 Å and 11 Nb at 2.90 to 3.52 Å", "Ga": "10 Nb (8 at 2.76 and 2 at 2.98 Å)", "Si": "1 Si at 2.42 Å and 8 Nb (4 at 2.61 and 4 at 2.64 Å)"}, "shortest_distances_of_other_pairs_Å": {"Ga–Si": 3.96}, "lowest_mixture_of_other_formulas": [{"formula": "Nb5Si3", "space_group": "I4/mcm", "share_of_atoms": 0.667, "formation_energy_eV_per_atom": -0.738, "structure_is_from": "the Materials Project"}, {"formula": "Nb3Ga2", "space_group": "P4/mbm", "share_of_atoms": 0.312, "formation_energy_eV_per_atom": -0.449, "structure_is_from": "the Materials Project"}, {"formula": "Nb", "share_of_atoms": 0.021}], "energy_above_that_mixture_meV_per_atom": -26}, "notes_on_the_results": {"notes": ["Learned potentials relaxed some other structures of this formula and put them higher, and DFT didn't calculate them, so one may still be lower.", "The relaxed crystal is itself among the listed phases, one from Alexandria.", "No lower state came from starting with parallel spins.", "It has no gap, as the valence and conduction bands overlap, by at least 0.61 eV."]}, "run_times": {"relaxation_and_ground_state": ["The learned potential PET-MAD, first guess at the structure, which DFT may not use (16 atoms): 14 s on 4 vCPUs (Intel Xeon).", "r²SCAN single point, 4 runs (16 atoms): from 11 s (32 k-points, spin-polarised) to 20 s (147 k-points, spin-polarised, light settings) on 4 vCPUs (AMD EPYC), summing to 60 s.", "r²SCAN single point (16 atoms, 432 k-points): 8 s on 16 vCPUs (AMD EPYC).", "r²SCAN relaxation (16 atoms, 144 k-points, 5 steps): 12 s on 16 vCPUs (AMD EPYC).", "r²SCAN single point with band energies, 2 runs (16 atoms, 200 k-points): 13 s (bands at 90 k-points) and 30 s (bands at 302 k-points) on 16 vCPUs (AMD EPYC).", "r²SCAN single point with band energies (16 atoms, 200 k-points, bands at 20 k-points): 18 s on 4 vCPUs (AMD EPYC).", "Together these used 23 vCPU-minutes."]}}